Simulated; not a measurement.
{"formula": "Zr6Fe2Ir", "space_group": "Immm", "property": "Mössbauer parameters", "of": {"nucleus": "193Ir"}, "method": {"name": "r²SCAN", "program": "dft", "known_error": "These runs use the DFT code's usual PAW data, as the ground state did."}, "notes": ["The hyperfine field rests on the calculated magnetic order, leaves out its orbital and dipolar parts, which can be as large, and isn't given as a value. It has hardly been tested at this nucleus, and may be several times off.", "Spin–orbit coupling is left out, which can move the gradients at and beside Ir. In our tests it moved some heavy elements' by next to nothing, and Bi's in Bi₂Se₃ by over half.", "The gradients are those of the magnetic state, whose order, uneven filling of the orbitals or slight distortion can give a site a gradient or an asymmetry that the structure's symmetry forbids.", "The remaining notes are on the crystal's structure and ground state.", "r²SCAN puts the magnetic metals Cr, Fe and Co too low in energy beside many of their compounds, so one that has been made can seem unstable, most of all where that element is among its competing phases.", "r²SCAN can give a metal moments that are too large, or that the real one lacks, and can choose the wrong order."], "values": {"sites": {"Ir1": {"isomer_shift_mm_per_s": 1.37, "quadrupole_splitting_mm_per_s": -1.2, "Vzz_1e21_V_per_m2": -7.8, "asymmetry": 0.1, "Vzz_axis": "along a", "contact_hyperfine_field_T": null}, "Ir2": {"isomer_shift_mm_per_s": 2.08, "quadrupole_splitting_mm_per_s": 2.66, "Vzz_1e21_V_per_m2": 15.8, "asymmetry": 0.74, "Vzz_axis": "along c", "contact_hyperfine_field_T": null}}, "mean_isomer_shift_mm_per_s": 1.73}, "structure": {"cell": {"a": 8.825, "b": 8.78, "c": 8.917}, "sites": [["Zr", "8l", 0, 0.3083, 0.2473], ["Zr", "8m", 0.1972, 0, 0.1716], ["Zr", "8n", 0.2731, 0.3159, 0], ["Fe", "4g", 0, 0.1572, 0], ["Fe", "4i", 0, 0, 0.3824], ["Ir", "2b", 0, 0.5, 0.5], ["Ir", "2d", 0.5, 0, 0.5]], "relaxed_in": "r²SCAN", "starting_structure": "a calculated one from the Alexandria database"}, "ground_state": {"method": "r²SCAN", "program": "dft", "energy_above_hull_meV_per_atom": 105, "magnetic_order": "antiferromagnetic"}, "notes_on_the_results": {"notes": ["The parameters are for atoms at rest. Velocities are for the γ ray of 73 keV. The splitting has the sign of eQVzz, for the ground level's tabulated quadrupole moment Q of +751 mb (Stone, IAEA, INDC(NDS)-0833, 2021). A site's number counts its element's sites in the structure's order.", "At Ir1 the calculation gives a contact hyperfine field of size 6.5 T.", "At Ir2 the calculation gives a contact hyperfine field of size 18.5 T.", "By Löwdin's projections in the DFT code, Ir1's d orbitals hold 7.96 electrons, and dxy + dx²−y² − (dxz + dyz)/2 − dz² is +0.02, with z along the axis of Vzz; Ir2's d orbitals hold 7.97 electrons, and dxy + dx²−y² − (dxz + dyz)/2 − dz² is −0.01, with z along the axis of Vzz. These counts move charge from anions to cations, so they compare only between sites with like neighbours, and to about 0.03 electron. A positive imbalance makes Vzz more positive, but uneven p orbitals, which aren't counted, often outweigh it.", "The isomer shift is against Ir metal, from the density at the nucleus by a straight line that is fitted to the measured shifts of 7 sites. So few sites make the known error itself unsure, and five of them are complex ions, which we calculated in salts of our own choice."]}, "run_times": {"this_property": ["r²SCAN single point with electric field gradients (36 atoms, 150 k-points, spin-polarised): 2.3 min on 16 vCPUs (Intel Xeon).", "r²SCAN single point with electric field gradients on a coarser k-mesh as a check (36 atoms, 96 k-points, spin-polarised): 3.6 min on 16 vCPUs (Intel Xeon).", "r²SCAN single point (36 atoms, 128 k-points, spin-polarised): 5.6 min on 16 vCPUs (Intel Xeon).", "Together these used 3.0 vCPU-hours."]}}